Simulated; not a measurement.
{"formula": "Hf2Te3", "space_group": "R-3", "property": "vacancy", "of": {"defect": "Te vacancy", "charge": 0}, "method": {"name": "r²SCAN+rVV10 supercell, relaxed in a fixed cell", "program": "dft", "known_error": "In 25 pure metals the vacancy's energy was 0.3 eV from the measured one on average and up to 1.1 eV off; no alloy or metallic compound was checked, and of magnetic compounds only two oxides, whose O vacancies were 0.3 and 0.9 eV too high."}, "notes": ["It is in a supercell of 50 atoms that repeats every 10.4 Å.", "Its cell was run without spin, so no moment was looked for.", "In the compound the chemical potential of Te is at most its element's, and wherever it is lower, the vacancy costs less by as much.", "The values leave out spin–orbit coupling."], "values": {"formation_energy_with_its_atom_put_in_its_element_eV": 4.09, "the_same_with_no_atom_moved_eV": 4.22, "element_as": "trigonal Te (space group P3_121)", "change_of_net_moment_muB": null}, "structure": {"cell": {"a": 6.965, "c": 19.687}, "sites": [["Hf", "3a", 0, 0, 0], ["Hf", "3b", 0, 0, 0.5], ["Hf", "6c", 0, 0, 0.1605], ["Te", "18f", 0.0022, 0.3486, 0.9213]], "relaxed_in": "r²SCAN+rVV10", "starting_structure": "a calculated one from the Materials Project"}, "ground_state": {"method": "r²SCAN+rVV10", "program": "dft", "energy_above_hull_meV_per_atom": 11, "magnetic_order": "none"}, "notes_on_the_results": {"notes": ["Relaxing moves the nearest atoms: 4 Hf by 0.10 to 0.45 Å inwards. The distances that shorten by 0.4 Å or more, to under 3.6 Å, are 2 Hf–Hf from 4.02 to 3.43 Å.", "A learned potential (PET-OMat) gave DFT its first guess, and found no other low minimum by pushing the atoms around this vacancy. From the undistorted crystal, DFT reached the same energy."]}, "run_times": {"this_property": ["The learned potential PET-OMat, relaxations of a supercell with a vacancy (49 atoms, 1 defect position): 23 s on 16 vCPUs (AMD EPYC).", "r²SCAN+rVV10 relaxation in a fixed cell, 2 runs (18 k-points): 85 s (50 atoms, 5 steps) and 1.9 min (49 atoms, 6 steps) on 16 vCPUs (AMD EPYC).", "r²SCAN+rVV10 relaxation in a fixed cell (49 atoms, 18 k-points, 9 steps): 10 s on one H100 GPU.", "r²SCAN+rVV10 single point, 2 runs (10 atoms): 25 s (90 k-points) and 5.0 min (600 k-points) on 4 vCPUs (Intel Xeon 6975P-C).", "r²SCAN+rVV10 single point (49 atoms, 18 k-points): 83 s on 16 vCPUs (Intel Xeon).", "r²SCAN+rVV10 single point (49 atoms, 120 k-points): 12 s on one H100 GPU.", "Together these used 1.7 vCPU-hours and 22 s of an H100.", "Its runs, timed or not, include those on the perfect crystal, but not any shared ones behind its element's energy."]}}